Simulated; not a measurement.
{"formula": "KAgTeBr6", "space_group": "P312", "property": "spin–orbit splittings at the band edges", "method": {"name": "r²SCAN with spin–orbit coupling", "program": "dft", "known_error": "In our tests on 11 semiconductors with no atom heavier than tellurium, r²SCAN's split-off energies were typically 5% under the measured ones (in Carrier and Wei, arXiv:cond-mat/0403409), while its gaps are usually too narrow, and its spin splittings have had only one test against measurement (Sakano et al., arXiv:1205.3005)."}, "notes": ["The bands, and so the gap, were made self-consistent with spin–orbit coupling, with no atom moved.", "Coordinates of k are in the reciprocal axes of the conventional cell.", "The remaining notes are on the crystal's structure and ground state.", "r²SCAN+rVV10 puts Cu's and Ag's filled d levels too high, so such a compound's gap is typically 1 to 2 eV too narrow, and can close.", "With spin–orbit coupling a gap in r²SCAN+rVV10 is usually too narrow, so it needn't be nearer the real one than the gap without."], "values": {"r²SCAN_gap_without_the_coupling_eV": 2.08, "r²SCAN_gap_with_the_coupling_eV": 1.78, "valence_top_at": "near k = (0.33, 0.33, 0.17)", "conduction_bottom_at": "near k = (0.33, 0.32, 0.21)", "valence_spin_splitting_meV": 35, "conduction_spin_splitting_meV": 250}, "structure": {"cell": {"a": 7.235, "c": 6.789}, "sites": [["K", "1a", 0, 0, 0], ["Ag", "1d", "1/3", "2/3", 0.5], ["Te", "1f", "2/3", "1/3", 0.5], ["Br", "6l", 0.3753, 0.0126, 0.7328]], "relaxed_in": "r²SCAN+rVV10", "starting_structure": "a calculated one from the Alexandria database"}, "ground_state": {"method": "r²SCAN+rVV10", "program": "dft", "energy_above_hull_meV_per_atom": 47, "magnetic_order": "none"}, "notes_on_the_results": {"notes": ["Without the coupling, neither edge is a threefold level that lies clear of the other bands, so no split-off energy is given.", "Spins at the valence edge: the band's two branches lie 35 meV apart, with their spins along [0 0 1]. The edge is a valley away from the k-points at which time reversal makes them meet, so it has no linear coefficient. Of such points the band comes nearest to the edge at A, 18 meV lower, near which its branches part by 2αk, with α of 0.26 eV Å along [0 0 1] and next to nothing across it.", "Spins at the conduction edge: the band's two branches lie 253 meV apart, with their spins along [0 0 1]. The edge is a valley away from the k-points at which time reversal makes them meet, so it has no linear coefficient. Of such points the band comes nearest to the edge at A, 67 meV higher, near which its branches part by 2αk, with α of 0.36 eV Å along [0 0 1] and 0.20 across it.", "The remaining notes are on the crystal's structure and ground state.", "The crystal's relaxation began in space group C2 with 9 atoms in the primitive cell, and ended within 0.03 Å of the higher symmetry of space group P312."]}, "run_times": {"this_property": ["r²SCAN single point, 2 runs (9 atoms): 12 s (120 k-points) and 14 s (32 k-points) on 4 vCPUs.", "r²SCAN single point with band energies (9 atoms, 32 k-points, bands at 77 k-points): 10 s on 16 vCPUs (Intel Xeon).", "r²SCAN single point with band energies (9 atoms, 32 k-points, bands at 46 k-points): 28 s on 4 vCPUs (Intel Xeon).", "r²SCAN+SOC single point with band energies (9 atoms, 32 k-points, with a search for the band edges over many further k-points): 77 s on 16 vCPUs (Intel Xeon).", "Together these used 27 vCPU-minutes."]}}